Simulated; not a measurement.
{"formula": "BiSnSbO6", "space_group": "P-31c", "property": "dielectric response", "method": {"name": "r²SCAN perturbation theory, at 0 K", "program": "dft", "known_error": "In our tests of r²SCAN on salts of Pb or Bi, without spin–orbit coupling, the static permittivity was typically 17% from the measured one and up to 68% (12 crystals), and no electronic permittivity under 10 was compared with a measurement."}, "notes": ["The indices and the reflectance, at normal incidence, hold well below the gap and above the vibrations, and the polarisability is by Clausius and Mossotti's relation. A single permittivity is a mean over directions, and the single index and the reflectance follow from the mean electronic permittivity. The principal indices are listed lowest first, and the birefringence is their spread.", "Tensors have x along a and y in the plane of a and b, and a Born tensor is that of the atom at its site's listed position, with a row for each direction of the field.", "The listed frequencies are harmonic, at Γ and transverse, with each degenerate set given once. Stability away from Γ wasn't calculated.", "The remaining notes are on the crystal's structure and ground state.", "With spin–orbit coupling a gap in r²SCAN is usually too narrow, so it needn't be nearer the real one than the gap without."], "caution": "Some of these results are doubtful; see the notes after them.", "structure": {"cell": {"a": 5.359, "c": 9.925}, "sites": [["Bi", "2b", 0, 0, 0], ["Sn", "2c", "1/3", "2/3", 0.25], ["Sb", "2d", "2/3", "1/3", 0.25], ["O", "12i", 0.0104, 0.3699, 0.6395]], "relaxed_in": "r²SCAN", "starting_structure": "a calculated one from the Alexandria database"}, "values": {"static_permittivity": 23.8, "electronic_permittivity": 4.67, "ionic_permittivity": 19.1, "refractive_index": 2.16, "principal_refractive_indices": [2.14, 2.172, 2.172], "birefringence": 0.032, "reflectance_below_the_gap": 0.135, "electronic_polarisability_Å3_per_formula_unit": 16.2, "static_permittivity_tensor": [[23.4, 0, 0], [0, 23.4, 0], [0, 0, 24.4]], "electronic_permittivity_tensor": [[4.72, 0, 0], [0, 4.72, 0], [0, 0, 4.58]], "born_charges_e": [{"site": "Bi", "mean": 5.1, "tensor": [[4.88, -0.07, 0], [0.07, 4.88, 0], [0, 0, 5.54]]}, {"site": "Sn", "mean": 4.15, "tensor": [[4.44, 0, 0], [0, 4.44, 0], [0, 0, 3.56]]}, {"site": "Sb", "mean": 4.89, "tensor": [[5.13, 0, 0], [0, 5.13, 0], [0, 0, 4.4]]}, {"site": "O", "mean": -2.36, "tensor": [[-2.2, 0.14, 0.54], [0.08, -2.62, -1.13], [0.49, -1.07, -2.25]]}], "infrared_active_frequencies_cm-1": [79, 96, 105, 139, 187, 226, 279, 300, 395, 443, 476, 516, 572, 592], "permittivity_that_each_adds": [0.0, 7.82, 4.62, 0.01, 0.02, 0.48, 1.25, 0.27, 2.04, 1.46, 0.18, 0.84, 0.04, 0.05], "other_optical_frequencies_cm-1": [93, 119, 132, 141, 225, 282, 294, 309, 313, 336, 468, 521, 527, 552, 609, 612, 630, 652, 659, 664], "highest_polar_longitudinal_frequency_cm-1": 671}, "ground_state": {"method": "r²SCAN", "program": "dft", "energy_above_hull_meV_per_atom": 29, "magnetic_order": "none"}, "notes_on_the_results": {"notes": ["The k-mesh may be coarse for the vibrations. It wasn't refined further, since a small error in their forces would change the static permittivity by under 4%.", "Of the 19.1 that the ions add to the mean permittivity, 7.82 comes from the vibration at 96 cm⁻¹ (kinetic energy 61% Bi, 14% O, 13% Sn and 12% Sb), 4.62 from that at 105 cm⁻¹ (58% Bi, 25% O and 10% Sb) and 2.04 from that at 395 cm⁻¹ (90% O). The polar vibrations' mean frequency, weighted by what each adds and taken over inverse squares, is 120 cm⁻¹.", "The lowest optical vibration's kinetic energy is 98% Bi, and the highest one's 83% O and 12% Sb.", "The structure's symmetry forbids piezoelectricity.", "The remaining notes are on the crystal's structure and ground state.", "Without spin–orbit coupling, a wide gap in r²SCAN of an oxide of Bi is typically within about 10% of the measured edge of absorption."]}, "run_times": {"this_property": ["r²SCAN DFPT Γ-point phonons, permittivity and Born charges with their ground state (18 atoms, 48 k-points, further k-points of its own for the field's response): 47 s on 16 vCPUs (AMD EPYC)."]}}